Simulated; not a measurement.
{"formula": "Y2W3O12", "space_group": "Pbcn", "property": "infrared spectrum", "method": {"name": "r²SCAN, from the harmonic vibrations at Γ and the Born charges", "program": "dft", "known_error": "In our tests of r²SCAN on 200 measured infrared and Raman lines of 41 crystals, half of the frequencies were within 1.6% and nine in ten within 7%, soft ones worst, but no intensity was compared with a measurement."}, "notes": ["By symmetry, the optical modes are 25Ag + 26B1g + 25B2g + 26B3g, seen in Raman spectra alone; 25B1u + 24B2u + 25B3u, seen in infrared spectra alone; and 25Au, seen in neither.", "Only a few kinds of bond are examined in naming a mode's motion, so it may also stretch others.", "The lines are at their harmonic, transverse frequencies. Stability away from Γ wasn't calculated. Intensities are areas, averaged over directions and for a mole of the formula as it's written. A relative one has the largest as 100, and is null where symmetry forbids the line. Brackets give the direction of the field that is absorbed. Only the main shares of the kinetic energy are given.", "The values leave out spin–orbit coupling.", "The remaining notes are on the crystal's structure and ground state.", "A real form can lie above another if it is made at high pressure or temperature. DFT can also misrank two forms, as r²SCAN puts rutile above anatase, and hcp Co above bcc.", "In a wide-gap oxide of Ti, V, Nb, Ta, Mo or W, the gap in r²SCAN is typically 0 to 15% below the measured edge of absorption, by our tests."], "caution": "The crystal's structure or ground state is in some doubt; see the notes after the results.", "structure": {"cell": {"a": 14.05, "b": 10.05, "c": 10.158}, "sites": [["Y", "8d", 0.1179, 0.2508, 0.032], ["W", "4c", 0, 0.5256, 0.25], ["W", "8d", 0.143, 0.1085, 0.3844], ["O", "8d", 0.0329, 0.1802, 0.431], ["O", "8d", 0.0616, 0.3727, 0.8646], ["O", "8d", 0.0831, 0.4232, 0.1662], ["O", "8d", 0.139, 0.0658, 0.9121], ["O", "8d", 0.1627, 0.1394, 0.2145], ["O", "8d", 0.236, 0.18, 0.4794]], "relaxed_in": "r²SCAN", "starting_structure": "a calculated one from the Materials Project"}, "values": {"infrared_active_lines": 74, "strongest_line_cm-1": 836, "its_intensity_km_per_mol": 3643, "total_intensity_km_per_mol": 14313, "highest_polar_longitudinal_frequency_cm-1": 1008, "lines": [{"frequency_cm-1": 30, "symmetry": "B1g", "relative_intensity": null, "raman_active": true, "kinetic_energy": "O 53%, W 44%", "motion": "shifts WO₄ groups"}, {"frequency_cm-1": 32, "symmetry": "B3g", "relative_intensity": null, "raman_active": true, "kinetic_energy": "W 48%, O 37%", "motion": "shifts WO₄ groups"}, {"frequency_cm-1": 35, "symmetry": "B3u (∥ a)", "relative_intensity": 0, "raman_active": false, "kinetic_energy": "W 56%, Y 24%, O 20%", "motion": "shifts WO₄ groups"}, {"frequency_cm-1": 36, "symmetry": "Au", "relative_intensity": null, "raman_active": false, "kinetic_energy": "W 54%, Y 23%, O 23%", "motion": "shifts WO₄ groups"}, {"frequency_cm-1": 38, "symmetry": "Ag", "relative_intensity": null, "raman_active": true, "kinetic_energy": "W 53%, O 44%", "motion": "shifts WO₄ groups"}, {"frequency_cm-1": 42, "symmetry": "B1u (∥ c)", "relative_intensity": 0, "raman_active": false, "kinetic_energy": "W 63%, O 25%", "motion": "shifts WO₄ groups"}, {"frequency_cm-1": 42, "symmetry": "Au", "relative_intensity": null, "raman_active": false, "kinetic_energy": "W 54%, O 26%, Y 20%", "motion": "shifts WO₄ groups"}, {"frequency_cm-1": 42, "symmetry": "B1g", "relative_intensity": null, "raman_active": true, "kinetic_energy": "O 66%, W 27%", "motion": "turns WO₄ groups"}, {"frequency_cm-1": 42, "symmetry": "B3g", "relative_intensity": null, "raman_active": true, "kinetic_energy": "O 53%, W 38%"}, {"frequency_cm-1": 43, "symmetry": "B2g", "relative_intensity": null, "raman_active": true, "kinetic_energy": "W 58%, O 39%", "motion": "shifts WO₄ groups"}, {"frequency_cm-1": 49, "symmetry": "B1u (∥ c)", "relative_intensity": 0, "raman_active": false, "kinetic_energy": "W 62%, O 30%", "motion": "shifts WO₄ groups"}, {"frequency_cm-1": 52, "symmetry": "B1g", "relative_intensity": null, "raman_active": true, "kinetic_energy": "O 84%", "motion": "turns WO₄ groups"}, {"frequency_cm-1": 53, "symmetry": "B3g", "relative_intensity": null, "raman_active": true, "kinetic_energy": "W 47%, O 46%", "motion": "shifts WO₄ groups"}, {"frequency_cm-1": 57, "symmetry": "B2g", "relative_intensity": null, "raman_active": true, "kinetic_energy": "O 71%, Y 16%", "motion": "turns WO₄ groups"}, {"frequency_cm-1": 57, "symmetry": "B1g", "relative_intensity": null, "raman_active": true, "kinetic_energy": "W 61%, O 29%", "motion": "shifts WO₄ groups"}, {"frequency_cm-1": 57, "symmetry": "B2u (∥ b)", "relative_intensity": 0, "raman_active": false, "kinetic_energy": "W 54%, O 42%", "motion": "shifts WO₄ groups"}, {"frequency_cm-1": 60, "symmetry": "B3u (∥ a)", "relative_intensity": 0, "raman_active": false, "kinetic_energy": "W 51%, O 48%", "motion": "shifts WO₄ groups"}, {"frequency_cm-1": 60, "symmetry": "B3g", "relative_intensity": null, "raman_active": true, "kinetic_energy": "O 54%, W 25%, Y 21%"}, {"frequency_cm-1": 61, "symmetry": "B1u (∥ c)", "relative_intensity": 0, "raman_active": false, "kinetic_energy": "O 52%, W 45%", "motion": "shifts WO₄ groups"}, {"frequency_cm-1": 62, "symmetry": "B3u (∥ a)", "relative_intensity": 0, "raman_active": false, "kinetic_energy": "W 66%, O 33%", "motion": "shifts WO₄ groups"}, {"frequency_cm-1": 62, "symmetry": "Ag", "relative_intensity": null, "raman_active": true, "kinetic_energy": "W 47%, O 31%, Y 22%", "motion": "shifts WO₄ groups"}, {"frequency_cm-1": 66, "symmetry": "Ag", "relative_intensity": null, "raman_active": true, "kinetic_energy": "W 54%, O 25%, Y 21%", "motion": "shifts WO₄ groups"}, {"frequency_cm-1": 68, "symmetry": "B3g", "relative_intensity": null, "raman_active": true, "kinetic_energy": "W 61%, O 37%", "motion": "shifts WO₄ groups"}, {"frequency_cm-1": 68, "symmetry": "B2g", "relative_intensity": null, "raman_active": true, "kinetic_energy": "W 57%, O 40%", "motion": "shifts WO₄ groups"}, {"frequency_cm-1": 69, "symmetry": "Au", "relative_intensity": null, "raman_active": false, "kinetic_energy": "W 51%, O 42%", "motion": "shifts WO₄ groups"}, {"frequency_cm-1": 70, "symmetry": "B2g", "relative_intensity": null, "raman_active": true, "kinetic_energy": "O 59%, W 24%, Y 18%"}, {"frequency_cm-1": 70, "symmetry": "B2u (∥ b)", "relative_intensity": 0, "raman_active": false, "kinetic_energy": "O 64%, W 34%"}, {"frequency_cm-1": 72, "symmetry": "B1g", "relative_intensity": null, "raman_active": true, "kinetic_energy": "W 56%, O 24%, Y 20%", "motion": "shifts WO₄ groups"}, {"frequency_cm-1": 72, "symmetry": "Ag", "relative_intensity": null, "raman_active": true, "kinetic_energy": "O 63%, W 19%, Y 17%", "motion": "turns WO₄ groups"}, {"frequency_cm-1": 75, "symmetry": "B3g", "relative_intensity": null, "raman_active": true, "kinetic_energy": "W 45%, O 45%", "motion": "shifts WO₄ groups"}, {"frequency_cm-1": 75, "symmetry": "B3u (∥ a)", "relative_intensity": 0, "raman_active": false, "kinetic_energy": "W 57%, O 32%", "motion": "shifts WO₄ groups"}, {"frequency_cm-1": 77, "symmetry": "Ag", "relative_intensity": null, "raman_active": true, "kinetic_energy": "W 54%, O 45%", "motion": "shifts WO₄ groups"}, {"frequency_cm-1": 79, "symmetry": "Au", "relative_intensity": null, "raman_active": false, "kinetic_energy": "W 50%, O 45%", "motion": "shifts WO₄ groups"}, {"frequency_cm-1": 80, "symmetry": "B2g", "relative_intensity": null, "raman_active": true, "kinetic_energy": "O 51%, W 48%", "motion": "shifts WO₄ groups"}, {"frequency_cm-1": 81, "symmetry": "B2u (∥ b)", "relative_intensity": 0, "raman_active": false, "kinetic_energy": "W 51%, O 39%", "motion": "shifts WO₄ groups"}, {"frequency_cm-1": 83, "symmetry": "B3u (∥ a)", "relative_intensity": 0, "raman_active": false, "kinetic_energy": "O 94%", "motion": "turns WO₄ groups"}, {"frequency_cm-1": 87, "symmetry": "B1g", "relative_intensity": null, "raman_active": true, "kinetic_energy": "O 70%, W 17%", "motion": "turns WO₄ groups"}, {"frequency_cm-1": 92, "symmetry": "Au", "relative_intensity": null, "raman_active": false, "kinetic_energy": "O 78%", "motion": "turns WO₄ groups"}, {"frequency_cm-1": 93, "symmetry": "Ag", "relative_intensity": null, "raman_active": true, "kinetic_energy": "O 75%, W 16%", "motion": "turns WO₄ groups"}, {"frequency_cm-1": 101, "symmetry": "B1g", "relative_intensity": null, "raman_active": true, "kinetic_energy": "O 51%, W 43%", "motion": "shifts WO₄ groups"}, {"frequency_cm-1": 104, "symmetry": "B1u (∥ c)", "relative_intensity": 0, "raman_active": false, "kinetic_energy": "O 49%, W 48%", "motion": "shifts WO₄ groups"}, {"frequency_cm-1": 108, "symmetry": "Au", "relative_intensity": null, "raman_active": false, "kinetic_energy": "O 74%, W 20%", "motion": "turns WO₄ groups"}, {"frequency_cm-1": 108, "symmetry": "B2g", "relative_intensity": null, "raman_active": true, "kinetic_energy": "O 81%, W 16%", "motion": "turns WO₄ groups"}, {"frequency_cm-1": 109, "symmetry": "B3g", "relative_intensity": null, "raman_active": true, "kinetic_energy": "O 83%, W 16%", "motion": "turns WO₄ groups"}, {"frequency_cm-1": 114, "symmetry": "B2u (∥ b)", "relative_intensity": 0, "raman_active": false, "kinetic_energy": "O 85%", "motion": "turns WO₄ groups"}, {"frequency_cm-1": 117, "symmetry": "B3g", "relative_intensity": null, "raman_active": true, "kinetic_energy": "O 60%, W 32%"}, {"frequency_cm-1": 120, "symmetry": "B1u (∥ c)", "relative_intensity": 0, "raman_active": false, "kinetic_energy": "O 77%, W 19%", "motion": "turns WO₄ groups"}, {"frequency_cm-1": 120, "symmetry": "B1g", "relative_intensity": null, "raman_active": true, "kinetic_energy": "W 60%, O 37%", "motion": "shifts WO₄ groups"}, {"frequency_cm-1": 127, "symmetry": "Ag", "relative_intensity": null, "raman_active": true, "kinetic_energy": "O 87%", "motion": "turns WO₄ groups"}, {"frequency_cm-1": 131, "symmetry": "B3g", "relative_intensity": null, "raman_active": true, "kinetic_energy": "O 74%", "motion": "turns WO₄ groups"}, {"frequency_cm-1": 131, "symmetry": "B1u (∥ c)", "relative_intensity": 0, "raman_active": false, "kinetic_energy": "O 96%", "motion": "turns WO₄ groups"}, {"frequency_cm-1": 135, "symmetry": "B3u (∥ a)", "relative_intensity": 0, "raman_active": false, "kinetic_energy": "O 88%", "motion": "turns WO₄ groups"}, {"frequency_cm-1": 138, "symmetry": "B3u (∥ a)", "relative_intensity": 0, "raman_active": false, "kinetic_energy": "O 89%", "motion": "turns WO₄ groups"}, {"frequency_cm-1": 138, "symmetry": "B1u (∥ c)", "relative_intensity": 1, "raman_active": false, "kinetic_energy": "O 77%", "motion": "turns WO₄ groups"}, {"frequency_cm-1": 140, "symmetry": "B2u (∥ b)", "relative_intensity": 0, "raman_active": false, "kinetic_energy": "O 57%, W 35%"}, {"frequency_cm-1": 143, "symmetry": "Au", "relative_intensity": null, "raman_active": false, "kinetic_energy": "O 80%, Y 16%", "motion": "turns WO₄ groups"}, {"frequency_cm-1": 143, "symmetry": "B3u (∥ a)", "relative_intensity": 0, "raman_active": false, "kinetic_energy": "O 68%, W 16%, Y 16%", "motion": "turns WO₄ groups"}, {"frequency_cm-1": 151, "symmetry": "B2g", "relative_intensity": null, "raman_active": true, "kinetic_energy": "W 49%, O 44%", "motion": "shifts WO₄ groups"}, {"frequency_cm-1": 161, "symmetry": "B2u (∥ b)", "relative_intensity": 1, "raman_active": false, "kinetic_energy": "O 72%, W 17%", "motion": "turns WO₄ groups"}, {"frequency_cm-1": 168, "symmetry": "B1u (∥ c)", "relative_intensity": 0, "raman_active": false, "kinetic_energy": "O 55%, Y 29%, W 16%"}, {"frequency_cm-1": 168, "symmetry": "B1g", "relative_intensity": null, "raman_active": true, "kinetic_energy": "O 62%, Y 29%", "motion": "turns WO₄ groups"}, {"frequency_cm-1": 173, "symmetry": "B3u (∥ a)", "relative_intensity": 0, "raman_active": false, "kinetic_energy": "O 62%, W 28%", "motion": "turns WO₄ groups"}, {"frequency_cm-1": 173, "symmetry": "Ag", "relative_intensity": null, "raman_active": true, "kinetic_energy": "O 71%, W 24%", "motion": "turns WO₄ groups"}, {"frequency_cm-1": 176, "symmetry": "B1u (∥ c)", "relative_intensity": 1, "raman_active": false, "kinetic_energy": "O 52%, Y 25%, W 23%"}, {"frequency_cm-1": 176, "symmetry": "B2u (∥ b)", "relative_intensity": 0, "raman_active": false, "kinetic_energy": "Y 52%, O 30%, W 19%"}, {"frequency_cm-1": 177, "symmetry": "B2g", "relative_intensity": null, "raman_active": true, "kinetic_energy": "O 66%, W 26%", "motion": "turns WO₄ groups"}, {"frequency_cm-1": 179, "symmetry": "Au", "relative_intensity": null, "raman_active": false, "kinetic_energy": "O 60%, W 29%"}, {"frequency_cm-1": 181, "symmetry": "B1g", "relative_intensity": null, "raman_active": true, "kinetic_energy": "O 59%, Y 21%, W 19%"}, {"frequency_cm-1": 186, "symmetry": "B3g", "relative_intensity": null, "raman_active": true, "kinetic_energy": "Y 49%, O 43%"}, {"frequency_cm-1": 189, "symmetry": "B2u (∥ b)", "relative_intensity": 2, "raman_active": false, "kinetic_energy": "O 53%, Y 33%"}, {"frequency_cm-1": 190, "symmetry": "B1g", "relative_intensity": null, "raman_active": true, "kinetic_energy": "Y 43%, O 40%, W 16%"}, {"frequency_cm-1": 190, "symmetry": "B2g", "relative_intensity": null, "raman_active": true, "kinetic_energy": "Y 76%, O 19%"}, {"frequency_cm-1": 192, "symmetry": "B3g", "relative_intensity": null, "raman_active": true, "kinetic_energy": "O 52%, Y 29%, W 19%"}, {"frequency_cm-1": 193, "symmetry": "B3u (∥ a)", "relative_intensity": 0, "raman_active": false, "kinetic_energy": "Y 76%, O 21%"}, {"frequency_cm-1": 193, "symmetry": "B1u (∥ c)", "relative_intensity": 2, "raman_active": false, "kinetic_energy": "Y 46%, O 43%"}, {"frequency_cm-1": 201, "symmetry": "Ag", "relative_intensity": null, "raman_active": true, "kinetic_energy": "Y 79%, O 16%"}, {"frequency_cm-1": 207, "symmetry": "Au", "relative_intensity": null, "raman_active": false, "kinetic_energy": "Y 67%, O 27%"}, {"frequency_cm-1": 209, "symmetry": "B1g", "relative_intensity": null, "raman_active": true, "kinetic_energy": "Y 65%, O 33%"}, {"frequency_cm-1": 209, "symmetry": "B2g", "relative_intensity": null, "raman_active": true, "kinetic_energy": "Y 70%, O 26%"}, {"frequency_cm-1": 216, "symmetry": "B1u (∥ c)", "relative_intensity": 0, "raman_active": false, "kinetic_energy": "Y 68%, O 29%"}, {"frequency_cm-1": 218, "symmetry": "B3u (∥ a)", "relative_intensity": 13, "raman_active": false, "kinetic_energy": "Y 61%, O 22%, W 16%"}, {"frequency_cm-1": 218, "symmetry": "B3g", "relative_intensity": null, "raman_active": true, "kinetic_energy": "Y 64%, O 24%"}, {"frequency_cm-1": 219, "symmetry": "Au", "relative_intensity": null, "raman_active": false, "kinetic_energy": "Y 65%, O 23%"}, {"frequency_cm-1": 220, "symmetry": "B2u (∥ b)", "relative_intensity": 2, "raman_active": false, "kinetic_energy": "Y 64%, O 29%"}, {"frequency_cm-1": 221, "symmetry": "Ag", "relative_intensity": null, "raman_active": true, "kinetic_energy": "Y 63%, O 29%"}, {"frequency_cm-1": 228, "symmetry": "Au", "relative_intensity": null, "raman_active": false, "kinetic_energy": "Y 53%, O 35%"}, {"frequency_cm-1": 230, "symmetry": "B3g", "relative_intensity": null, "raman_active": true, "kinetic_energy": "Y 57%, O 27%, W 16%"}, {"frequency_cm-1": 230, "symmetry": "B3u (∥ a)", "relative_intensity": 2, "raman_active": false, "kinetic_energy": "Y 45%, O 42%"}, {"frequency_cm-1": 231, "symmetry": "B2u (∥ b)", "relative_intensity": 10, "raman_active": false, "kinetic_energy": "Y 60%, O 30%"}, {"frequency_cm-1": 231, "symmetry": "Ag", "relative_intensity": null, "raman_active": true, "kinetic_energy": "Y 58%, O 29%"}, {"frequency_cm-1": 232, "symmetry": "B1u (∥ c)", "relative_intensity": 11, "raman_active": false, "kinetic_energy": "Y 44%, O 40%, W 16%"}, {"frequency_cm-1": 234, "symmetry": "B1g", "relative_intensity": null, "raman_active": true, "kinetic_energy": "Y 57%, O 32%"}, {"frequency_cm-1": 236, "symmetry": "B2g", "relative_intensity": null, "raman_active": true, "kinetic_energy": "Y 62%, O 28%"}, {"frequency_cm-1": 278, "symmetry": "B3u (∥ a)", "relative_intensity": 0, "raman_active": false, "kinetic_energy": "O 86%", "motion": "bends WO₄ groups"}, {"frequency_cm-1": 282, "symmetry": "Au", "relative_intensity": null, "raman_active": false, "kinetic_energy": "O 89%", "motion": "bends WO₄ groups"}, {"frequency_cm-1": 283, "symmetry": "B1u (∥ c)", "relative_intensity": 3, "raman_active": false, "kinetic_energy": "O 87%", "motion": "bends WO₄ groups"}, {"frequency_cm-1": 286, "symmetry": "B1g", "relative_intensity": null, "raman_active": true, "kinetic_energy": "O 83%, W 16%", "motion": "bends WO₄ groups"}, {"frequency_cm-1": 287, "symmetry": "Ag", "relative_intensity": null, "raman_active": true, "kinetic_energy": "O 86%", "motion": "bends WO₄ groups"}, {"frequency_cm-1": 288, "symmetry": "B2u (∥ b)", "relative_intensity": 2, "raman_active": false, "kinetic_energy": "O 93%", "motion": "bends WO₄ groups"}, {"frequency_cm-1": 290, "symmetry": "B1u (∥ c)", "relative_intensity": 0, "raman_active": false, "kinetic_energy": "O 87%", "motion": "bends WO₄ groups"}, {"frequency_cm-1": 291, "symmetry": "B3u (∥ a)", "relative_intensity": 0, "raman_active": false, "kinetic_energy": "O 86%", "motion": "bends WO₄ groups"}, {"frequency_cm-1": 291, "symmetry": "B3g", "relative_intensity": null, "raman_active": true, "kinetic_energy": "O 88%", "motion": "bends WO₄ groups"}, {"frequency_cm-1": 292, "symmetry": "B2u (∥ b)", "relative_intensity": 0, "raman_active": false, "kinetic_energy": "O 88%", "motion": "bends WO₄ groups"}, {"frequency_cm-1": 292, "symmetry": "B2g", "relative_intensity": null, "raman_active": true, "kinetic_energy": "O 84%", "motion": "bends WO₄ groups"}, {"frequency_cm-1": 294, "symmetry": "Ag", "relative_intensity": null, "raman_active": true, "kinetic_energy": "O 89%", "motion": "bends WO₄ groups"}, {"frequency_cm-1": 295, "symmetry": "B3g", "relative_intensity": null, "raman_active": true, "kinetic_energy": "O 83%, W 15%", "motion": "bends WO₄ groups"}, {"frequency_cm-1": 300, "symmetry": "B1u (∥ c)", "relative_intensity": 0, "raman_active": false, "kinetic_energy": "O 89%", "motion": "bends WO₄ groups"}, {"frequency_cm-1": 300, "symmetry": "Au", "relative_intensity": null, "raman_active": false, "kinetic_energy": "O 92%", "motion": "bends WO₄ groups"}, {"frequency_cm-1": 301, "symmetry": "B1g", "relative_intensity": null, "raman_active": true, "kinetic_energy": "O 87%", "motion": "bends WO₄ groups"}, {"frequency_cm-1": 302, "symmetry": "Au", "relative_intensity": null, "raman_active": false, "kinetic_energy": "O 87%", "motion": "bends WO₄ groups"}, {"frequency_cm-1": 305, "symmetry": "B3g", "relative_intensity": null, "raman_active": true, "kinetic_energy": "O 85%", "motion": "bends WO₄ groups"}, {"frequency_cm-1": 306, "symmetry": "B1u (∥ c)", "relative_intensity": 4, "raman_active": false, "kinetic_energy": "O 93%", "motion": "bends WO₄ groups"}, {"frequency_cm-1": 307, "symmetry": "B2u (∥ b)", "relative_intensity": 1, "raman_active": false, "kinetic_energy": "O 88%", "motion": "bends WO₄ groups"}, {"frequency_cm-1": 307, "symmetry": "B3u (∥ a)", "relative_intensity": 0, "raman_active": false, "kinetic_energy": "O 88%", "motion": "bends WO₄ groups"}, {"frequency_cm-1": 309, "symmetry": "B2g", "relative_intensity": null, "raman_active": true, "kinetic_energy": "O 92%", "motion": "bends WO₄ groups"}, {"frequency_cm-1": 310, "symmetry": "B1g", "relative_intensity": null, "raman_active": true, "kinetic_energy": "O 88%", "motion": "bends WO₄ groups"}, {"frequency_cm-1": 311, "symmetry": "Ag", "relative_intensity": null, "raman_active": true, "kinetic_energy": "O 90%", "motion": "bends WO₄ groups"}, {"frequency_cm-1": 311, "symmetry": "B3u (∥ a)", "relative_intensity": 0, "raman_active": false, "kinetic_energy": "O 93%", "motion": "bends WO₄ groups"}, {"frequency_cm-1": 313, "symmetry": "Au", "relative_intensity": null, "raman_active": false, "kinetic_energy": "O 91%", "motion": "bends WO₄ groups"}, {"frequency_cm-1": 315, "symmetry": "B3g", "relative_intensity": null, "raman_active": true, "kinetic_energy": "O 92%", "motion": "bends WO₄ groups"}, {"frequency_cm-1": 316, "symmetry": "B2g", "relative_intensity": null, "raman_active": true, "kinetic_energy": "O 90%", "motion": "bends WO₄ groups"}, {"frequency_cm-1": 319, "symmetry": "B2u (∥ b)", "relative_intensity": 1, "raman_active": false, "kinetic_energy": "O 93%", "motion": "bends WO₄ groups"}, {"frequency_cm-1": 323, "symmetry": "Au", "relative_intensity": null, "raman_active": false, "kinetic_energy": "O 96%", "motion": "bends WO₄ groups"}, {"frequency_cm-1": 323, "symmetry": "Ag", "relative_intensity": null, "raman_active": true, "kinetic_energy": "O 95%", "motion": "bends WO₄ groups"}, {"frequency_cm-1": 324, "symmetry": "B2g", "relative_intensity": null, "raman_active": true, "kinetic_energy": "O 93%", "motion": "bends WO₄ groups"}, {"frequency_cm-1": 324, "symmetry": "B2u (∥ b)", "relative_intensity": 0, "raman_active": false, "kinetic_energy": "O 85%", "motion": "bends WO₄ groups"}, {"frequency_cm-1": 326, "symmetry": "Ag", "relative_intensity": null, "raman_active": true, "kinetic_energy": "O 96%", "motion": "bends WO₄ groups"}, {"frequency_cm-1": 328, "symmetry": "B1g", "relative_intensity": null, "raman_active": true, "kinetic_energy": "O 89%", "motion": "bends WO₄ groups"}, {"frequency_cm-1": 329, "symmetry": "B1g", "relative_intensity": null, "raman_active": true, "kinetic_energy": "O 89%", "motion": "bends WO₄ groups"}, {"frequency_cm-1": 329, "symmetry": "B2g", "relative_intensity": null, "raman_active": true, "kinetic_energy": "O 96%", "motion": "bends WO₄ groups"}, {"frequency_cm-1": 331, "symmetry": "Ag", "relative_intensity": null, "raman_active": true, "kinetic_energy": "O 85%", "motion": "bends WO₄ groups"}, {"frequency_cm-1": 333, "symmetry": "B1u (∥ c)", "relative_intensity": 0, "raman_active": false, "kinetic_energy": "O 81%", "motion": "bends WO₄ groups"}, {"frequency_cm-1": 333, "symmetry": "B2u (∥ b)", "relative_intensity": 1, "raman_active": false, "kinetic_energy": "O 94%", "motion": "bends WO₄ groups"}, {"frequency_cm-1": 334, "symmetry": "B3u (∥ a)", "relative_intensity": 0, "raman_active": false, "kinetic_energy": "O 93%", "motion": "bends WO₄ groups"}, {"frequency_cm-1": 335, "symmetry": "B2g", "relative_intensity": null, "raman_active": true, "kinetic_energy": "O 89%", "motion": "bends WO₄ groups"}, {"frequency_cm-1": 335, "symmetry": "B3g", "relative_intensity": null, "raman_active": true, "kinetic_energy": "O 98%", "motion": "bends WO₄ groups"}, {"frequency_cm-1": 336, "symmetry": "Au", "relative_intensity": null, "raman_active": false, "kinetic_energy": "O 91%", "motion": "bends WO₄ groups"}, {"frequency_cm-1": 338, "symmetry": "B2u (∥ b)", "relative_intensity": 0, "raman_active": false, "kinetic_energy": "O 95%", "motion": "bends WO₄ groups"}, {"frequency_cm-1": 338, "symmetry": "B1g", "relative_intensity": null, "raman_active": true, "kinetic_energy": "O 87%", "motion": "bends WO₄ groups"}, {"frequency_cm-1": 341, "symmetry": "B3g", "relative_intensity": null, "raman_active": true, "kinetic_energy": "O 88%", "motion": "bends WO₄ groups"}, {"frequency_cm-1": 343, "symmetry": "B1u (∥ c)", "relative_intensity": 0, "raman_active": false, "kinetic_energy": "O 83%", "motion": "bends WO₄ groups"}, {"frequency_cm-1": 343, "symmetry": "Ag", "relative_intensity": null, "raman_active": true, "kinetic_energy": "O 95%", "motion": "bends WO₄ groups"}, {"frequency_cm-1": 346, "symmetry": "Au", "relative_intensity": null, "raman_active": false, "kinetic_energy": "O 96%", "motion": "bends WO₄ groups"}, {"frequency_cm-1": 346, "symmetry": "B3u (∥ a)", "relative_intensity": 1, "raman_active": false, "kinetic_energy": "O 84%", "motion": "bends WO₄ groups"}, {"frequency_cm-1": 349, "symmetry": "B2g", "relative_intensity": null, "raman_active": true, "kinetic_energy": "O 95%", "motion": "bends WO₄ groups"}, {"frequency_cm-1": 353, "symmetry": "Ag", "relative_intensity": null, "raman_active": true, "kinetic_energy": "O 95%", "motion": "bends WO₄ groups"}, {"frequency_cm-1": 354, "symmetry": "B1g", "relative_intensity": null, "raman_active": true, "kinetic_energy": "O 90%", "motion": "bends WO₄ groups"}, {"frequency_cm-1": 357, "symmetry": "Au", "relative_intensity": null, "raman_active": false, "kinetic_energy": "O 87%", "motion": "bends WO₄ groups"}, {"frequency_cm-1": 357, "symmetry": "B3u (∥ a)", "relative_intensity": 2, "raman_active": false, "kinetic_energy": "O 83%", "motion": "bends WO₄ groups"}, {"frequency_cm-1": 360, "symmetry": "B1u (∥ c)", "relative_intensity": 0, "raman_active": false, "kinetic_energy": "O 88%", "motion": "bends WO₄ groups"}, {"frequency_cm-1": 363, "symmetry": "B3g", "relative_intensity": null, "raman_active": true, "kinetic_energy": "O 83%", "motion": "bends WO₄ groups"}, {"frequency_cm-1": 365, "symmetry": "B2g", "relative_intensity": null, "raman_active": true, "kinetic_energy": "O 81%", "motion": "bends WO₄ groups"}, {"frequency_cm-1": 365, "symmetry": "B2u (∥ b)", "relative_intensity": 0, "raman_active": false, "kinetic_energy": "O 86%", "motion": "bends WO₄ groups"}, {"frequency_cm-1": 832, "symmetry": "B1u (∥ c)", "relative_intensity": 59, "raman_active": false, "kinetic_energy": "O 89%", "motion": "stretches W–O antisymmetrically"}, {"frequency_cm-1": 834, "symmetry": "Ag", "relative_intensity": null, "raman_active": true, "kinetic_energy": "O 89%", "motion": "stretches W–O antisymmetrically"}, {"frequency_cm-1": 835, "symmetry": "B3g", "relative_intensity": null, "raman_active": true, "kinetic_energy": "O 89%", "motion": "stretches W–O antisymmetrically"}, {"frequency_cm-1": 835, "symmetry": "B1u (∥ c)", "relative_intensity": 12, "raman_active": false, "kinetic_energy": "O 89%", "motion": "stretches W–O antisymmetrically"}, {"frequency_cm-1": 836, "symmetry": "B1g", "relative_intensity": null, "raman_active": true, "kinetic_energy": "O 89%", "motion": "stretches W–O antisymmetrically"}, {"frequency_cm-1": 836, "symmetry": "Ag", "relative_intensity": null, "raman_active": true, "kinetic_energy": "O 89%", "motion": "stretches W–O antisymmetrically"}, {"frequency_cm-1": 836, "symmetry": "B2u (∥ b)", "relative_intensity": 100, "raman_active": false, "kinetic_energy": "O 89%", "motion": "stretches W–O antisymmetrically"}, {"frequency_cm-1": 837, "symmetry": "B3u (∥ a)", "relative_intensity": 24, "raman_active": false, "kinetic_energy": "O 89%", "motion": "stretches W–O antisymmetrically"}, {"frequency_cm-1": 838, "symmetry": "B3g", "relative_intensity": null, "raman_active": true, "kinetic_energy": "O 89%", "motion": "stretches W–O antisymmetrically"}, {"frequency_cm-1": 838, "symmetry": "B2g", "relative_intensity": null, "raman_active": true, "kinetic_energy": "O 89%", "motion": "stretches W–O antisymmetrically"}, {"frequency_cm-1": 838, "symmetry": "B1g", "relative_intensity": null, "raman_active": true, "kinetic_energy": "O 89%", "motion": "stretches W–O antisymmetrically"}, {"frequency_cm-1": 838, "symmetry": "B3u (∥ a)", "relative_intensity": 57, "raman_active": false, "kinetic_energy": "O 89%", "motion": "stretches W–O antisymmetrically"}, {"frequency_cm-1": 839, "symmetry": "Au", "relative_intensity": null, "raman_active": false, "kinetic_energy": "O 88%", "motion": "stretches W–O antisymmetrically"}, {"frequency_cm-1": 840, "symmetry": "Au", "relative_intensity": null, "raman_active": false, "kinetic_energy": "O 89%", "motion": "stretches W–O antisymmetrically"}, {"frequency_cm-1": 840, "symmetry": "B1u (∥ c)", "relative_intensity": 34, "raman_active": false, "kinetic_energy": "O 89%", "motion": "stretches W–O antisymmetrically"}, {"frequency_cm-1": 841, "symmetry": "B3u (∥ a)", "relative_intensity": 19, "raman_active": false, "kinetic_energy": "O 89%", "motion": "stretches W–O antisymmetrically"}, {"frequency_cm-1": 841, "symmetry": "Ag", "relative_intensity": null, "raman_active": true, "kinetic_energy": "O 89%", "motion": "stretches W–O antisymmetrically"}, {"frequency_cm-1": 842, "symmetry": "B2u (∥ b)", "relative_intensity": 0, "raman_active": false, "kinetic_energy": "O 89%", "motion": "stretches W–O antisymmetrically"}, {"frequency_cm-1": 842, "symmetry": "B2g", "relative_intensity": null, "raman_active": true, "kinetic_energy": "O 89%", "motion": "stretches W–O antisymmetrically"}, {"frequency_cm-1": 843, "symmetry": "B1g", "relative_intensity": null, "raman_active": true, "kinetic_energy": "O 89%", "motion": "stretches W–O antisymmetrically"}, {"frequency_cm-1": 844, "symmetry": "B3g", "relative_intensity": null, "raman_active": true, "kinetic_energy": "O 89%", "motion": "stretches W–O antisymmetrically"}, {"frequency_cm-1": 844, "symmetry": "B1u (∥ c)", "relative_intensity": 4, "raman_active": false, "kinetic_energy": "O 89%", "motion": "stretches W–O antisymmetrically"}, {"frequency_cm-1": 845, "symmetry": "B3g", "relative_intensity": null, "raman_active": true, "kinetic_energy": "O 89%", "motion": "stretches W–O antisymmetrically"}, {"frequency_cm-1": 845, "symmetry": "Au", "relative_intensity": null, "raman_active": false, "kinetic_energy": "O 89%", "motion": "stretches W–O antisymmetrically"}, {"frequency_cm-1": 846, "symmetry": "B2g", "relative_intensity": null, "raman_active": true, "kinetic_energy": "O 89%", "motion": "stretches W–O antisymmetrically"}, {"frequency_cm-1": 846, "symmetry": "B2u (∥ b)", "relative_intensity": 11, "raman_active": false, "kinetic_energy": "O 89%", "motion": "stretches W–O antisymmetrically"}, {"frequency_cm-1": 847, "symmetry": "B3u (∥ a)", "relative_intensity": 0, "raman_active": false, "kinetic_energy": "O 89%", "motion": "stretches W–O antisymmetrically"}, {"frequency_cm-1": 847, "symmetry": "B1g", "relative_intensity": null, "raman_active": true, "kinetic_energy": "O 89%", "motion": "stretches W–O antisymmetrically"}, {"frequency_cm-1": 849, "symmetry": "Ag", "relative_intensity": null, "raman_active": true, "kinetic_energy": "O 89%", "motion": "stretches W–O antisymmetrically"}, {"frequency_cm-1": 949, "symmetry": "B2g", "relative_intensity": null, "raman_active": true, "kinetic_energy": "O 91%", "motion": "stretches W–O antisymmetrically"}, {"frequency_cm-1": 968, "symmetry": "B3g", "relative_intensity": null, "raman_active": true, "kinetic_energy": "O 92%", "motion": "stretches W–O antisymmetrically"}, {"frequency_cm-1": 969, "symmetry": "B3u (∥ a)", "relative_intensity": 3, "raman_active": false, "kinetic_energy": "O 92%", "motion": "stretches W–O antisymmetrically"}, {"frequency_cm-1": 974, "symmetry": "Au", "relative_intensity": null, "raman_active": false, "kinetic_energy": "O 92%", "motion": "stretches W–O antisymmetrically"}, {"frequency_cm-1": 982, "symmetry": "B1g", "relative_intensity": null, "raman_active": true, "kinetic_energy": "O 92%", "motion": "stretches W–O antisymmetrically"}, {"frequency_cm-1": 983, "symmetry": "B2u (∥ b)", "relative_intensity": 0, "raman_active": false, "kinetic_energy": "O 92%", "motion": "stretches W–O antisymmetrically"}, {"frequency_cm-1": 989, "symmetry": "B1u (∥ c)", "relative_intensity": 0, "raman_active": false, "kinetic_energy": "O 91%", "motion": "stretches W–O antisymmetrically"}, {"frequency_cm-1": 1003, "symmetry": "B1g", "relative_intensity": null, "raman_active": true, "kinetic_energy": "O 99%", "motion": "stretches W–O symmetrically"}, {"frequency_cm-1": 1004, "symmetry": "B2u (∥ b)", "relative_intensity": 0, "raman_active": false, "kinetic_energy": "O 100%", "motion": "stretches W–O symmetrically"}, {"frequency_cm-1": 1004, "symmetry": "Au", "relative_intensity": null, "raman_active": false, "kinetic_energy": "O 100%", "motion": "stretches W–O symmetrically"}, {"frequency_cm-1": 1005, "symmetry": "Ag", "relative_intensity": null, "raman_active": true, "kinetic_energy": "O 100%", "motion": "stretches W–O symmetrically"}, {"frequency_cm-1": 1005, "symmetry": "B2g", "relative_intensity": null, "raman_active": true, "kinetic_energy": "O 99%", "motion": "stretches W–O symmetrically"}, {"frequency_cm-1": 1005, "symmetry": "B1u (∥ c)", "relative_intensity": 0, "raman_active": false, "kinetic_energy": "O 100%", "motion": "stretches W–O symmetrically"}, {"frequency_cm-1": 1006, "symmetry": "B3u (∥ a)", "relative_intensity": 0, "raman_active": false, "kinetic_energy": "O 100%", "motion": "stretches W–O symmetrically"}, {"frequency_cm-1": 1008, "symmetry": "B2u (∥ b)", "relative_intensity": 0, "raman_active": false, "kinetic_energy": "O 99%", "motion": "stretches W–O symmetrically"}, {"frequency_cm-1": 1010, "symmetry": "Au", "relative_intensity": null, "raman_active": false, "kinetic_energy": "O 99%", "motion": "stretches W–O symmetrically"}, {"frequency_cm-1": 1012, "symmetry": "B3g", "relative_intensity": null, "raman_active": true, "kinetic_energy": "O 99%", "motion": "stretches W–O symmetrically"}, {"frequency_cm-1": 1015, "symmetry": "B2g", "relative_intensity": null, "raman_active": true, "kinetic_energy": "O 100%", "motion": "stretches W–O symmetrically"}, {"frequency_cm-1": 1019, "symmetry": "Ag", "relative_intensity": null, "raman_active": true, "kinetic_energy": "O 100%", "motion": "stretches W–O symmetrically"}]}, "ground_state": {"method": "r²SCAN", "program": "dft", "energy_above_hull_meV_per_atom": 17, "magnetic_order": "none"}, "notes_on_the_results": {"notes": ["The Born charges, as means over directions and each element's atoms, are 4.81 for Y, 3.87 for W and −1.77 for O. A line's dipole needn't follow from the mean Born charges, since their principal values run from −4.34 to −0.63 for O.", "The remaining notes are on the crystal's structure and ground state.", "The crystal lies 17 meV per atom above another structure of this formula, one built by analogy in space group C2/c."]}, "run_times": {"this_property": ["r²SCAN DFPT Γ-point phonons, permittivity and Born charges with their ground state (68 atoms, 8 k-points, further k-points of its own for the field's response): 7.8 min on 16 vCPUs (AMD EPYC)."]}}